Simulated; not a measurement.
{"formula": "FeCo2", "space_group": "P-3m1", "property": "relaxed structure and formation energy", "method": {"name": "r²SCAN", "program": "dft", "known_error": "On magnetic metals in our tests, it missed measured formation enthalpies by 0.08 eV per atom and volumes by 2% on average. Its competing phases and elements may have used any of our builds. Put on one zero, their energies agreed within 0.13 meV per atom in nine of ten, but about one magnetic run in fifty ended in another state."}, "notes": ["A learned potential took the relaxation's first steps, and DFT finished it. No distortion of lower symmetry was looked for, except any that an order of spins or orbitals brings, so the crystal may be unstable against one.", "The hull is built from a list of measured and predicted phases of these elements, in the same method. Most of those were relaxed by a learned potential and then loosely by DFT, which in a few left the potential's cell as it was.", "In our tests the cohesive energies of 22 transition metals missed by 0.4 eV per atom on average, and a compound carries its elements' errors in proportion.", "The states at the Fermi level are averaged over about 0.1 eV.", "A label such as Co1 counts that element's sites, in the structure's order.", "The formation energy is relative to ferromagnetic bcc Fe and ferromagnetic fcc Co (lower in r²SCAN than its usual form).", "r²SCAN puts the magnetic metals Cr, Fe and Co too low in energy beside many of their compounds, so one that has been made can seem unstable, most of all where that element is among its competing phases. In our tests, the formation energies of CoSb, Co₂P, Zr₂Co, HfCo₂, FeGe, FeSi and Cr₃Si lay about 0.1 to 0.2 eV per atom above measured ones, but those of Pt's alloys with Cr or Fe (CrPt₃, FePt, FePt₃ and Fe₃Pt) lay about as far below.", "r²SCAN can give a metal moments that are too large, or that the real one lacks, and can choose the wrong order."], "values": {"formation_energy_eV_per_atom": -0.125, "energy_above_hull_meV_per_atom": 22, "cohesive_energy_eV_per_atom": 4.83, "band_gap_eV": 0.0, "states_at_fermi_level_per_eV_per_atom": 0.82, "unenhanced_sommerfeld_coefficient_mJ_per_K2_per_mol_of_atoms": 1.93, "density_g_per_cm3": 8.55, "volume_Å3_per_atom": 11.25, "magnetic_order": "ferromagnetic", "kind_of_order_is_decided_in_this_method": true, "net_moment_μB_per_formula_unit": 6.66, "dimensions_of_bonding": 3, "is_polar": false, "nearest_neighbours_Å": {"Fe–Co": 2.44, "Co–Co": 2.45}, "neighbours": {"Fe": "11 Co (4 at 2.44, 4 at 2.45 and 3 at 2.82 Å) and 3 Fe at 2.84 Å", "Co1": "8 Co (2 at 2.45 and 6 at 2.82 Å) and 6 Fe at 2.45 Å", "Co2": "8 Co at 2.45 Å and 6 Fe at 2.82 Å", "Co3": "5 Fe (4 at 2.44 and 1 at 2.45 Å) and 9 Co (3 at 2.45, 3 at 2.82 and 3 at 2.83 Å)"}, "lowest_mixture_of_other_formulas": [{"formula": "Fe3Co4", "space_group": "I4/mmm", "share_of_atoms": 0.778, "formation_energy_eV_per_atom": -0.189, "structure_is_from": "Alexandria"}, {"formula": "Co", "share_of_atoms": 0.222}], "energy_above_that_mixture_meV_per_atom": 22}, "structure": {"cell": {"a": 3.992, "c": 4.891}, "sites": [["Fe", "2d", "1/3", "2/3", 0.1689], ["Co", "1a", 0, 0, 0], ["Co", "1b", 0, 0, 0.5], ["Co", "2d", "1/3", "2/3", 0.6682]], "relaxed_in": "r²SCAN", "before_relaxation": {"source": "a calculated one from the Alexandria database", "space_group": "P-3m1", "cell": {"a": 4, "c": 4.899}, "sites": [["Fe", "2d", "1/3", "2/3", 0.1732], ["Co", "1a", 0, 0, 0], ["Co", "1b", 0, 0, 0.5], ["Co", "2d", "1/3", "2/3", 0.6728]]}}, "notes_on_the_results": {"notes": ["Another structure of this formula, one from Alexandria in space group P4/mmm, lies 10 meV per atom below the crystal. That structure has a formation energy of −0.135 eV per atom and 11.3 Å³ per atom, and is listed with 6 atoms in its primitive cell. On its own mesh of k-points, that structure's gap is zero in r²SCAN."]}, "run_times": {"relaxation_and_ground_state": ["The learned potential PET-OMat, first guess at the structure, which DFT may not use (6 atoms): 7 s on 4 vCPUs (AMD EPYC).", "r²SCAN single point, 16 runs: from 7 s (6 atoms, 144 k-points, spin-polarised) to 30 s (6 atoms, 1,470 k-points, spin-polarised) on 4 vCPUs (AMD EPYC), summing to 4.6 min.", "r²SCAN single point, 10 runs (spin-polarised): from 9 s (12 atoms, 400 k-points, light settings) to 32 s (24 atoms, 288 k-points, light settings) on 16 vCPUs (AMD EPYC), summing to 3.0 min.", "r²SCAN relaxation, 5 runs (spin-polarised): from 11 s (6 atoms, 800 k-points, 5 steps) to 54 s (24 atoms, 144 k-points, 7 steps) on 16 vCPUs (AMD EPYC), summing to 2.3 min.", "r²SCAN single point with band energies (6 atoms, 1,470 k-points, bands at 394 k-points, spin-polarised): 16 s on 16 vCPUs (AMD EPYC).", "Together these used 1.8 vCPU-hours."]}}